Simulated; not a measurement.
{"formula": "MgTe2O5", "space_group": "Pbcn", "property": "the electronic and static permittivities, Born charges and optical vibrations at Γ", "method": {"name": "the dielectric response, starting from the crystal as relaxed in PBE0", "program": "our DFT code", "run_in": "PBE0", "by_quantity": ["birefringence: PBE0, of the electrons alone, at long wavelengths; in size", "refractive index: PBE0, of the electrons alone, at long wavelengths"], "in_general": "Perturbation theory gives the electronic permittivity and, except in most magnets, the Born charges. Where it can't take the ground state's functional, another stands in. Harmonic vibrations give the ions' part. Against measurements, r²SCAN's electronic permittivity was typically 5% off (HSE06's 2%), at worst 31% high or 66% low, and the top frequency 3%. Across 120 crystals, r²SCAN's static permittivity was typically 4% off below 20, and 21% above. Our DFT code gives the electrons' response and force constants. A repeat uses VASP. Our own scripts take slopes where runs give only forces or Berry phases, impose symmetry and sum rules, find the modes, and apply Gonze and Lee's formulas.", "caveats": ["Our DFT code calculated the response to a field and the vibrations at Γ by perturbation theory in PBE0, for the relaxed crystal. The force constants come from a coarser k-mesh than usual, and are corrected by the change that r²SCAN shows between the two. The field's k-mesh was a little too coarse. So the response is corrected by two thirds of the change that r²SCAN shows from that mesh to a converged one, since HSE06's electronic permittivity changed by about that share in our tests.", "Those differ slightly, which adds to the error of any difference between the runs, and can by itself fail a check."]}, "structure": {"cell": {"a": 7.304, "b": 10.729, "c": 5.973}, "sites": [["Mg", "4c", 0, 0.0586, 0.25], ["Te", "8d", 0.1355, 0.3462, 0.011], ["O", "4c", 0, 0.4365, 0.25], ["O", "8d", 0.1496, 0.065, 0.5503], ["O", "8d", 0.1894, 0.2075, 0.1862]], "relaxed_in": "PBE0", "starting_structure": "a measured one from the Crystallography Open Database"}, "values": {"electronic_permittivity": 3.85, "static_permittivity": 14.0, "refractive_index": 1.963, "birefringence": 0.104, "lowest_optical_vibration_at_Γ_in_cm⁻¹": 42, "highest_vibration_at_Γ_without_the_longitudinal_shift_in_cm⁻¹": 834, "highest_vibration_at_Γ_with_the_longitudinal_shift_in_cm⁻¹": 834}, "notes_on_the_results": {"notes": ["Our DFT code calculated the response to a field and the vibrations at Γ by perturbation theory in PBE0, for the relaxed crystal. The force constants come from a coarser k-mesh than usual, and are corrected by the change that r²SCAN shows between the two. The field's k-mesh was a little too coarse. So the response is corrected by two thirds of the change that r²SCAN shows from that mesh to a converged one, since HSE06's electronic permittivity changed by about that share in our tests. Uncorrected, its mean is 3.84.", "Electronic permittivity ε∞, with the ions held: 3.73 along a, 3.71 along b and 4.12 along c, with a mean of 3.85. Well below the gap and above the vibrations, the mean gives a refractive index of 1.963, and the birefringence is 0.104.", "Born charges in e, as means over directions: Mg +2.38 (principal values +2.00, +2.51 and +2.62), Te +3.94 (principal values +2.52, +3.52 and +5.80), O1 −2.55 (principal values −4.44, −2.15 and −1.07), O2 −1.77 (principal values −2.70, −1.58 and −1.02), O3 −2.09 (principal values −3.81, −1.34 and −1.12).", "Static permittivity, with the ions free and the cell held: 20.9 along a, 7.96 along b and 13.2 along c, with a mean of 14.0. Of the 10.2 that the ions add to the mean, 2.48 comes from the vibration at 62 cm⁻¹ (kinetic energy 87% Te and 12% O), 1.42 from that at 91 cm⁻¹ (70% Te and 21% O) and 1.30 from that at 160 cm⁻¹ (65% O and 34% Te). The polar vibrations' mean frequency, weighted by what each adds and taken over inverse squares, is 106 cm⁻¹.", "Optical vibrations at Γ, without the longitudinal shift, run from 42 to 834 cm⁻¹, and number 93. The lowest one's kinetic energy is 79% Te and 20% O, and the highest one's 92% O. With the field that a long polar wave brings, the polar vibrations reach 826 cm⁻¹ at most, so the highest frequency is still the 834 of one that isn't polar."]}, "run_times": {"this_calculation": ["Our DFT code, PBE0 DFPT Γ-point phonons with their ground state (32 atoms, 8 k-points): 28 min on 16 vCPUs (AMD EPYC).", "Our DFT code, r²SCAN DFPT Γ-point phonons with their ground state, 2 runs (32 atoms): 44 s (8 k-points) and 69 s (36 k-points) on 16 vCPUs (AMD EPYC).", "Our DFT code, PBE0 single point (32 atoms, 12 k-points): 23 s on 16 vCPUs (AMD EPYC).", "Our DFT code, PBE0 DFPT permittivity and Born charges with their ground state (32 atoms, 12 k-points): 7.5 min on 32 vCPUs (Intel Xeon).", "Our DFT code, r²SCAN DFPT permittivity and Born charges with their ground state (32 atoms, 12 k-points): 64 s on 16 vCPUs (AMD EPYC).", "Our DFT code, r²SCAN DFPT permittivity and Born charges with their ground state (32 atoms, 36 k-points, further k-points of its own for the field's response): 2.2 min on 16 vCPUs (Intel Xeon).", "Together these used 13 vCPU-hours."]}}